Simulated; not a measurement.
{"formula": "Ru3Rh", "space_group": "Pmm2", "property": "electric field gradients and quadrupole couplings", "method": {"name": "r²SCAN", "program": "dft", "known_error": "In our tests on 74 crystals, 83 quadrupole couplings of various elements lay typically 10% from the measured ones, and within 25% four times in five, though small ones can be far off."}, "notes": ["The gradients are for atoms at rest. Vzz is the tensor's principal value of largest size. A coupling is the size of eQVzz/h, for the isotope's tabulated quadrupole moment Q (Stone, IAEA, INDC(NDS)-0833, 2021). A site's number counts its element's sites in the structure's order."], "caution": "Some of these results are doubtful; see the notes after them.", "structure": {"cell": {"a": 2.702, "b": 4.273, "c": 4.688}, "sites": [["Ru", "1a", 0, 0, 0], ["Ru", "1b", 0, 0.5, 0.3306], ["Ru", "1c", 0.5, 0, 0.4986], ["Rh", "1d", 0.5, 0.5, 0.8317]], "relaxed_in": "r²SCAN", "starting_structure": "a calculated one from the Alexandria database"}, "values": {"sites": {"Ru1": {"Vzz_1e21_V_per_m2": 1.07, "asymmetry": 0.73, "Vzz_axis": "along b", "isotope": "101Ru", "quadrupole_coupling_size_MHz": 11.9, "highest_NQR_line_MHz": 3.29}, "Ru2": {"Vzz_1e21_V_per_m2": -1.25, "asymmetry": 0.93, "Vzz_axis": "along b", "isotope": "101Ru", "quadrupole_coupling_size_MHz": 13.9, "highest_NQR_line_MHz": 3.72}, "Ru3": {"Vzz_1e21_V_per_m2": -0.75, "asymmetry": 0.13, "Vzz_axis": "along a (towards a neighbouring Ru)", "isotope": "101Ru", "quadrupole_coupling_size_MHz": 8.34, "highest_NQR_line_MHz": 2.49}, "Rh": {"Vzz_1e21_V_per_m2": 0.84, "asymmetry": 0.21}}}, "ground_state": {"method": "r²SCAN", "program": "dft", "energy_above_hull_meV_per_atom": 16, "magnetic_order": "none"}, "notes_on_the_results": {"notes": ["By Löwdin's projections, Ru1's d orbitals hold 7.18 electrons, and dxy + dx²−y² − (dxz + dyz)/2 − dz² is +0.05, with z along the axis of Vzz; Ru2's d orbitals hold 7.18 electrons, and dxy + dx²−y² − (dxz + dyz)/2 − dz² is +0.04, with z along the axis of Vzz; Ru3's d orbitals hold 7.18 electrons, and dxy + dx²−y² − (dxz + dyz)/2 − dz² is −0.03, with z along the axis of Vzz. These counts move charge from anions to cations, so they compare only between sites with like neighbours, and to about 0.03 electron. A positive imbalance makes Vzz more positive, but uneven p orbitals, which aren't counted, often outweigh it.", "At Rh, a coarser mesh of k-points may change the gradient by up to a quarter, or by 0.04 × 10²¹ V/m² where it is small.", "Where the asymmetry is near 1, Vzz's sign and axis say little."]}, "run_times": {"this_property": ["r²SCAN single point with electric field gradients, 2 runs (4 atoms): 40 s (7,280 k-points) and 1.7 min (18,240 k-points) on 16 vCPUs (Intel Xeon).", "r²SCAN single point (4 atoms, 3,740 k-points): 78 s on 4 vCPUs (Intel Xeon).", "Together these used 43 vCPU-minutes."]}}